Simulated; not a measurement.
{"material": "amorphous Y₀.₇Zr₀.₃O₁.₆₅ on GaN", "family": "amorphous insulators on GaN and silicon carbide", "design": {"channel": "GaN", "host": "Y", "guest": "Zr", "share": 0.3, "nitrogen": 0}, "what": "one periodic stack of amorphous Y₀.₇Zr₀.₃O₁.₆₅ and GaN(0001), with two interfaces", "formula": "Ga120Y28Zr12H18N120O75", "method": "Quenched from the melt with the learned potential PET-MAD, and partly relaxed in r²SCAN with the channel's inner planes held. The barriers use this stack's line-up, HSE06 edges for the channel, and dielectric-dependent PBE0 edges for the vibrating glass. The channel is two mirrored halves, whose backs are capped with hydrogen and face each other across a gap.", "check_against_measurements": {"summary": "Barriers for holes were compared with 18 photoemission values from three groups, mostly of simple oxides on GaN. A change of insulator within one group's values was 0.63 eV off, against 1.03 eV for predicting no change, but among the metal oxides alone it was hardly better than predicting no change. Barriers for electrons failed the same check (1.6 eV off, no better than no change), and oxynitrides, the interface's own dipole and the other properties are unchecked.", "properties": {"barrier for holes": {"bar": "missed, with an error in a change of 0.63 eV, where 0.5 was allowed and predicting no change gives 1.03", "least_change_taken_as_resolved": "0.65 eV"}}, "failed": {"barrier for electrons": "an error in a change of 1.63 eV, against a bar of 0.50 and 1.60 for predicting no change"}}, "known_limit": "Against 12 measured cases on GaN and SiC, ten of this method's conduction edges were within about 0.8 eV, as often high as low. MgO's was about 3 eV too low, and that of an oxide of Al and Ti 1.5 eV too high. So a change in the barrier for electrons between insulators was no better than predicting none.", "caveats": ["By our own rule, a cell is partly crystallised if its cations' strongest Bragg peak is over half a perfect crystal's. Glassy ones have 0.15 to 0.4 of it, and some lie between.", "The hybrid's gaps of these glasses can miss those of real films by about 2 eV either way. Silica's is 9.9 eV against a measured 8.9 (Afanas'ev and Stesmans, 2000), and MgO's barriers on GaN are 2.3 eV for holes and 0.1 for electrons, against a measured 1.2 and 2.8 (Supardan and colleagues, 2019)."], "quench_ps": 13.8, "partly_crystallised": false, "strongest_bragg_peak_of_the_cations": 0.302, "barriers_ev": {"electrons": 1.559, "holes": 1.318}, "r2scan_gap_at_one_k_point_ev": 2.412, "largest_force_left_ev_angstrom": 0.089, "structure_from_learned_potential": {"lattice_angstrom": [[9.567, 5.524, 0.0], [-9.567, 5.524, 0.0], [0.0, 0.0, 45.604]], "sites_fractional": [["Ga", 0.0029, 0.51, 0.6145], ["Ga", 0.1637, 0.8362, 0.6135], ["Ga", 0.9949, 0.0003, 0.6159], ["Ga", 0.165, 0.3363, 0.6185], ["Ga", 0.3298, 0.6693, 0.6156], ["Ga", 0.3287, 0.1694, 0.6151], ["Ga", 0.4952, 0.5077, 0.616], ["Ga", 0.6609, 0.8363, 0.6152], ["Ga", 0.4965, 0.0002, 0.6122], ["Ga", 0.6613, 0.3326, 0.6113], ["Ga", 0.8336, 0.6678, 0.6162], ["Ga", 0.8301, 0.1688, 0.6145], ["N", 0.1671, 0.6721, 0.6004], ["N", 0.3301, 0.0038, 0.6005], ["N", 0.1617, 0.1671, 0.602], ["N", 0.3282, 0.5014, 0.6015], ["N", 0.4965, 0.833, 0.6002], ["N", 0.4937, 0.3384, 0.6013], ["N", 0.6667, 0.6702, 0.6023], ["N", 0.8292, 0.0012, 0.6012], ["N", 0.6634, 0.1658, 0.5994], ["N", 0.832, 0.5027, 0.6007], ["N", 0.9966, 0.8352, 0.6011], ["N", 0.9989, 0.3387, 0.6023], ["Ga", 0.1673, 0.6672, 0.5579], ["Ga", 0.3327, 0.0007, 0.5578], ["Ga", 0.1657, 0.1669, 0.559], ["Ga", 0.3322, 0.4996, 0.5589], ["Ga", 0.4996, 0.8325, 0.5579], ["Ga", 0.4983, 0.3342, 0.5582], ["Ga", 0.6668, 0.6669, 0.5589], ["Ga", 0.8328, 0.9999, 0.5584], ["Ga", 0.6668, 0.1662, 0.5572], ["Ga", 0.834, 0.5013, 0.558], ["Ga", 0.9992, 0.8337, 0.5584], ["Ga", 0.0007, 0.3342, 0.559], ["N", 0.0, 0.5, 0.5443], ["N", 0.1667, 0.8333, 0.5443], ["N", 0.0, 0.0, 0.5443], ["N", 0.1667, 0.3333, 0.5443], ["N", 0.3333, 0.6667, 0.5443], ["N", 0.3333, 0.1667, 0.5443], ["N", 0.5, 0.5, 0.5443], ["N", 0.6667, 0.8333, 0.5443], ["N", 0.5, 0.0, 0.5443], ["N", 0.6667, 0.3333, 0.5443], ["N", 0.8333, 0.6667, 0.5443], ["N", 0.8333, 0.1667, 0.5443], ["Ga", 0.0, 0.5, 0.5013], ["Ga", 0.1667, 0.8333, 0.5013], ["Ga", 0.0, 0.0, 0.5013], ["Ga", 0.1667, 0.3333, 0.5013], ["Ga", 0.3333, 0.6667, 0.5013], ["Ga", 0.3333, 0.1667, 0.5013], ["Ga", 0.5, 0.5, 0.5013], ["Ga", 0.6667, 0.8333, 0.5013], ["Ga", 0.5, 0.0, 0.5013], ["Ga", 0.6667, 0.3333, 0.5013], ["Ga", 0.8333, 0.6667, 0.5013], ["Ga", 0.8333, 0.1667, 0.5013], ["N", 0.1667, 0.6667, 0.4873], ["N", 0.3333, 1.0, 0.4873], ["N", 0.1667, 0.1667, 0.4873], ["N", 0.3333, 0.5, 0.4873], ["N", 0.5, 0.8333, 0.4873], ["N", 0.5, 0.3333, 0.4873], ["N", 0.6667, 0.6667, 0.4873], ["N", 0.8333, 1.0, 0.4873], ["N", 0.6667, 0.1667, 0.4873], ["N", 0.8333, 0.5, 0.4873], ["N", 0.0, 0.8333, 0.4873], ["N", 1.0, 0.3333, 0.4873], ["Ga", 0.1667, 0.6667, 0.4444], ["Ga", 0.3333, 1.0, 0.4444], ["Ga", 0.1667, 0.1667, 0.4444], ["Ga", 0.3333, 0.5, 0.4444], ["Ga", 0.5, 0.8333, 0.4444], ["Ga", 0.5, 0.3333, 0.4444], ["Ga", 0.6667, 0.6667, 0.4444], ["Ga", 0.8333, 1.0, 0.4444], ["Ga", 0.6667, 0.1667, 0.4444], ["Ga", 0.8333, 0.5, 0.4444], ["Ga", 0.0, 0.8333, 0.4444], ["Ga", 1.0, 0.3333, 0.4444], ["N", 0.0, 0.5, 0.4304], ["N", 0.1667, 0.8333, 0.4304], ["N", 0.0, 0.0, 0.4304], ["N", 0.1667, 0.3333, 0.4304], ["N", 0.3333, 0.6667, 0.4304], ["N", 0.3333, 0.1667, 0.4304], ["N", 0.5, 0.5, 0.4304], ["N", 0.6667, 0.8333, 0.4304], ["N", 0.5, 0.0, 0.4304], ["N", 0.6667, 0.3333, 0.4304], ["N", 0.8333, 0.6667, 0.4304], ["N", 0.8333, 0.1667, 0.4304], ["Ga", 0.0, 0.5, 0.3874], ["Ga", 0.1667, 0.8333, 0.3874], ["Ga", 0.0, 0.0, 0.3874], ["Ga", 0.1667, 0.3333, 0.3874], ["Ga", 0.3333, 0.6667, 0.3874], ["Ga", 0.3333, 0.1667, 0.3874], ["Ga", 0.5, 0.5, 0.3874], ["Ga", 0.6667, 0.8333, 0.3874], ["Ga", 0.5, 0.0, 0.3874], ["Ga", 0.6667, 0.3333, 0.3874], ["Ga", 0.8333, 0.6667, 0.3874], ["Ga", 0.8333, 0.1667, 0.3874], ["N", 0.1667, 0.6667, 0.3734], ["N", 0.3333, 1.0, 0.3734], ["N", 0.1667, 0.1667, 0.3734], ["N", 0.3333, 0.5, 0.3734], ["N", 0.5, 0.8333, 0.3734], ["N", 0.5, 0.3333, 0.3734], ["N", 0.6667, 0.6667, 0.3734], ["N", 0.8333, 1.0, 0.3734], ["N", 0.6667, 0.1667, 0.3734], ["N", 0.8333, 0.5, 0.3734], ["N", 0.0, 0.8333, 0.3734], ["N", 1.0, 0.3333, 0.3734], ["H", 0.3333, 1.0, 0.351], ["H", 0.1667, 0.1667, 0.351], ["H", 0.3333, 0.5, 0.351], ["H", 0.5, 0.8333, 0.351], ["H", 0.6667, 0.6667, 0.351], ["H", 0.6667, 0.1667, 0.351], ["H", 0.8333, 0.5, 0.351], ["H", 0.0, 0.8333, 0.351], ["H", 1.0, 0.3333, 0.351], ["Ga", 0.0065, 0.5021, 0.0087], ["Ga", 0.1741, 0.8356, 0.0025], ["Ga", 0.0054, 0.0018, 0.9995], ["Ga", 0.1755, 0.3386, 0.0007], ["Ga", 0.3432, 0.67, 0.0023], ["Ga", 0.3312, 0.161, 0.0002], ["Ga", 0.5096, 0.4971, 0.0006], ["Ga", 0.6713, 0.8299, 0.9965], ["Ga", 0.5087, 0.0022, 0.9982], ["Ga", 0.6749, 0.3341, 0.9988], ["Ga", 0.8472, 0.6743, 0.0001], ["Ga", 0.8399, 0.1688, 0.9971], ["N", 0.1732, 0.6674, 0.0158], ["N", 0.3423, 0.0006, 0.0145], ["N", 0.1685, 0.1687, 0.0144], ["N", 0.3438, 0.5018, 0.0148], ["N", 0.511, 0.8378, 0.014], ["N", 0.5051, 0.3285, 0.0137], ["N", 0.6754, 0.6675, 0.0133], ["N", 0.8365, 0.0007, 0.012], ["N", 0.6752, 0.169, 0.013], ["N", 0.8385, 0.5027, 0.0142], ["N", 0.0084, 0.839, 0.0153], ["N", 0.0038, 0.333, 0.0141], ["Ga", 0.1692, 0.6686, 0.0587], ["Ga", 0.3358, 0.001, 0.057], ["Ga", 0.1667, 0.1663, 0.0569], ["Ga", 0.3349, 0.4999, 0.0573], ["Ga", 0.5031, 0.8354, 0.0565], ["Ga", 0.5003, 0.3323, 0.0566], ["Ga", 0.6675, 0.6678, 0.0563], ["Ga", 0.8331, 0.9995, 0.0556], ["Ga", 0.6676, 0.1666, 0.056], ["Ga", 0.8314, 0.5002, 0.0577], ["Ga", 0.0007, 0.8345, 0.0574], ["Ga", 0.9998, 0.3303, 0.0577], ["N", 0.0, 0.5, 0.071], ["N", 0.1667, 0.8333, 0.071], ["N", 0.0, 0.0, 0.071], ["N", 0.1667, 0.3333, 0.071], ["N", 0.3333, 0.6667, 0.071], ["N", 0.3333, 0.1667, 0.071], ["N", 0.5, 0.5, 0.071], ["N", 0.6667, 0.8333, 0.071], ["N", 0.5, 0.0, 0.071], ["N", 0.6667, 0.3333, 0.071], ["N", 0.8333, 0.6667, 0.071], ["N", 0.8333, 0.1667, 0.071], ["Ga", 0.0, 0.5, 0.1139], ["Ga", 0.1667, 0.8333, 0.1139], ["Ga", 0.0, 0.0, 0.1139], ["Ga", 0.1667, 0.3333, 0.1139], ["Ga", 0.3333, 0.6667, 0.1139], ["Ga", 0.3333, 0.1667, 0.1139], ["Ga", 0.5, 0.5, 0.1139], ["Ga", 0.6667, 0.8333, 0.1139], ["Ga", 0.5, 0.0, 0.1139], ["Ga", 0.6667, 0.3333, 0.1139], ["Ga", 0.8333, 0.6667, 0.1139], ["Ga", 0.8333, 0.1667, 0.1139], ["N", 0.1667, 0.6667, 0.1279], ["N", 0.3333, 1.0, 0.1279], ["N", 0.1667, 0.1667, 0.1279], ["N", 0.3333, 0.5, 0.1279], ["N", 0.5, 0.8333, 0.1279], ["N", 0.5, 0.3333, 0.1279], ["N", 0.6667, 0.6667, 0.1279], ["N", 0.8333, 1.0, 0.1279], ["N", 0.6667, 0.1667, 0.1279], ["N", 0.8333, 0.5, 0.1279], ["N", 0.0, 0.8333, 0.1279], ["N", 1.0, 0.3333, 0.1279], ["Ga", 0.1667, 0.6667, 0.1709], ["Ga", 0.3333, 1.0, 0.1709], ["Ga", 0.1667, 0.1667, 0.1709], ["Ga", 0.3333, 0.5, 0.1709], ["Ga", 0.5, 0.8333, 0.1709], ["Ga", 0.5, 0.3333, 0.1709], ["Ga", 0.6667, 0.6667, 0.1709], ["Ga", 0.8333, 1.0, 0.1709], ["Ga", 0.6667, 0.1667, 0.1709], ["Ga", 0.8333, 0.5, 0.1709], ["Ga", 0.0, 0.8333, 0.1709], ["Ga", 1.0, 0.3333, 0.1709], ["N", 0.0, 0.5, 0.1849], ["N", 0.1667, 0.8333, 0.1849], ["N", 0.0, 0.0, 0.1849], ["N", 0.1667, 0.3333, 0.1849], ["N", 0.3333, 0.6667, 0.1849], ["N", 0.3333, 0.1667, 0.1849], ["N", 0.5, 0.5, 0.1849], ["N", 0.6667, 0.8333, 0.1849], ["N", 0.5, 0.0, 0.1849], ["N", 0.6667, 0.3333, 0.1849], ["N", 0.8333, 0.6667, 0.1849], ["N", 0.8333, 0.1667, 0.1849], ["Ga", 0.0, 0.5, 0.2278], ["Ga", 0.1667, 0.8333, 0.2278], ["Ga", 0.0, 0.0, 0.2278], ["Ga", 0.1667, 0.3333, 0.2278], ["Ga", 0.3333, 0.6667, 0.2278], ["Ga", 0.3333, 0.1667, 0.2278], ["Ga", 0.5, 0.5, 0.2278], ["Ga", 0.6667, 0.8333, 0.2278], ["Ga", 0.5, 0.0, 0.2278], ["Ga", 0.6667, 0.3333, 0.2278], ["Ga", 0.8333, 0.6667, 0.2278], ["Ga", 0.8333, 0.1667, 0.2278], ["N", 0.1667, 0.6667, 0.2418], ["N", 0.3333, 1.0, 0.2418], ["N", 0.1667, 0.1667, 0.2418], ["N", 0.3333, 0.5, 0.2418], ["N", 0.5, 0.8333, 0.2418], ["N", 0.5, 0.3333, 0.2418], ["N", 0.6667, 0.6667, 0.2418], ["N", 0.8333, 1.0, 0.2418], ["N", 0.6667, 0.1667, 0.2418], ["N", 0.8333, 0.5, 0.2418], ["N", 0.0, 0.8333, 0.2418], ["N", 1.0, 0.3333, 0.2418], ["H", 0.3333, 1.0, 0.2642], ["H", 0.1667, 0.1667, 0.2642], ["H", 0.3333, 0.5, 0.2642], ["H", 0.5, 0.8333, 0.2642], ["H", 0.6667, 0.6667, 0.2642], ["H", 0.6667, 0.1667, 0.2642], ["H", 0.8333, 0.5, 0.2642], ["H", 0.0, 0.8333, 0.2642], ["H", 1.0, 0.3333, 0.2642], ["O", 0.676, 0.8151, 0.9558], ["Zr", 0.445, 0.6538, 0.685], ["Zr", 0.3403, 0.002, 0.6769], ["O", 0.0834, 0.3323, 0.8253], ["O", 0.7953, 0.0217, 0.7806], ["Y", 0.0278, 0.1594, 0.793], ["O", 0.4761, 0.9796, 0.6527], ["O", 0.614, 0.2395, 0.8334], ["O", 0.912, 0.8037, 0.7685], ["O", 0.014, 0.9976, 0.9586], ["Zr", 0.032, 0.7032, 0.6851], ["O", 0.675, 0.0311, 0.8381], ["Y", 0.3535, 0.1923, 0.8081], ["O", 0.8577, 0.3468, 0.7915], ["O", 0.0078, 0.5469, 0.9062], ["O", 0.7163, 0.1957, 0.7444], ["O", 0.2847, 0.1907, 0.8526], ["O", 0.0343, 0.5777, 0.7219], ["Zr", 0.0329, 0.4828, 0.8148], ["O", 0.1418, 0.0412, 0.7894], ["O", 0.9205, 0.2838, 0.7059], ["O", 0.0534, 0.3186, 0.758], ["O", 0.1291, 0.1338, 0.7227], ["O", 0.0721, 0.8653, 0.8532], ["O", 0.2194, 0.5894, 0.7872], ["Y", 0.0101, 0.1637, 0.6855], ["O", 0.3701, 0.9759, 0.8432], ["Y", 0.1025, 0.9402, 0.7431], ["O", 0.3359, 0.3248, 0.9145], ["Zr", 0.8011, 0.819, 0.6795], ["Y", 0.3652, 0.5229, 0.9372], ["Zr", 0.5792, 0.2717, 0.7388], ["Y", 0.5208, 0.3623, 0.6779], ["O", 0.1895, 0.6349, 0.844], ["O", 0.6523, 0.3192, 0.6508], ["O", 0.8267, 0.994, 0.8931], ["O", 0.0045, 0.5485, 0.6552], ["O", 0.5158, 0.918, 0.8966], ["Y", 0.4566, 0.3921, 0.8737], ["O", 0.3395, 0.1626, 0.6568], ["O", 0.175, 0.8236, 0.9628], ["O", 0.852, 0.6823, 0.6573], ["Zr", 0.2485, 0.0157, 0.8745], ["O", 0.6337, 0.7076, 0.7721], ["Y", 0.6464, 0.8723, 0.7452], ["Zr", 0.9193, 0.3681, 0.7438], ["O", 0.4506, 0.1552, 0.8927], ["O", 0.523, 0.4843, 0.96], ["O", 0.6963, 0.3478, 0.9582], ["O", 0.8939, 0.7538, 0.9035], ["Zr", 0.5684, 0.096, 0.8666], ["O", 0.9603, 0.9821, 0.6561], ["O", 0.4968, 0.1775, 0.7773], ["Y", 0.7069, 0.841, 0.8126], ["Zr", 0.0504, 0.8587, 0.9357], ["Y", 0.3411, 0.8304, 0.9338], ["O", 0.3078, 0.1447, 0.9606], ["O", 0.737, 0.19, 0.8954], ["Zr", 0.1389, 0.5016, 0.8801], ["O", 0.5433, 0.6153, 0.902], ["O", 0.3223, 0.4892, 0.863], ["O", 0.5066, 0.1306, 0.7022], ["Y", 0.6448, 0.0244, 0.6845], ["O", 0.8158, 0.1676, 0.6549], ["O", 0.4823, 0.8351, 0.7098], ["O", 0.3482, 0.6778, 0.963], ["O", 0.6427, 0.8321, 0.6568], ["O", 0.7819, 0.7375, 0.8447], ["O", 0.0442, 0.3062, 0.8989], ["O", 0.8, 0.9757, 0.7056], ["O", 0.7062, 0.4487, 0.764], ["Y", 0.8532, 0.3517, 0.9273], ["O", 0.5227, 0.0035, 0.9576], ["Y", 0.3386, 0.4962, 0.8151], ["O", 0.9178, 0.5914, 0.8214], ["O", 0.8856, 0.6939, 0.9605], ["Y", 0.6992, 0.4376, 0.8102], ["Y", 0.8955, 0.183, 0.8619], ["O", 0.3293, 0.6697, 0.6555], ["Y", 0.4748, 0.7226, 0.8747], ["O", 0.1894, 0.8187, 0.7769], ["Y", 0.7048, 0.6316, 0.9317], ["Y", 0.6967, 0.996, 0.9303], ["Y", 0.4859, 0.2655, 0.936], ["Y", 0.7493, 0.6374, 0.7423], ["O", 0.6386, 0.6902, 0.7081], ["O", 0.4943, 0.5232, 0.6572], ["O", 0.494, 0.8936, 0.7745], ["Y", 0.66, 0.1201, 0.7926], ["O", 0.2973, 0.6406, 0.9059], ["O", 0.4487, 0.3433, 0.7237], ["O", 0.8546, 0.1836, 0.956], ["O", 0.4843, 0.727, 0.8266], ["O", 0.1639, 0.8446, 0.6546], ["Zr", 0.915, 0.9011, 0.8708], ["Y", 0.8369, 0.3683, 0.6748], ["Y", 0.1157, 0.1918, 0.9301], ["O", 0.1798, 0.3617, 0.9611], ["O", 0.9298, 0.0262, 0.8351], ["Y", 0.3415, 0.8071, 0.8106], ["O", 0.2134, 0.8629, 0.7107], ["O", 0.0913, 0.0227, 0.9002], ["Y", 0.8887, 0.5889, 0.8733], ["O", 0.3151, 0.5569, 0.7195], ["O", 0.938, 0.4114, 0.8562], ["O", 0.5032, 0.4289, 0.8245], ["O", 0.1574, 0.3185, 0.6577], ["O", 0.2812, 0.321, 0.7846], ["Y", 0.0279, 0.8155, 0.8068], ["O", 0.9328, 0.7856, 0.7096], ["Y", 0.2655, 0.7189, 0.7412], ["O", 0.723, 0.4252, 0.7069], ["O", 0.2048, 0.873, 0.9074], ["O", 0.6875, 0.4608, 0.8977], ["Y", 0.2623, 0.3511, 0.7387]]}, "structure_after_r2scan": {"lattice_angstrom": [[9.567, 5.524, 0.0], [-9.567, 5.524, 0.0], [0.0, 0.0, 45.604]], "sites_fractional": [["Ga", 0.0015, 0.5082, 0.6141], ["Ga", 0.1615, 0.8344, 0.6133], ["Ga", 0.9924, 0.999, 0.6164], ["Ga", 0.161, 0.3337, 0.6188], ["Ga", 0.3277, 0.6677, 0.6151], ["Ga", 0.3265, 0.1661, 0.6153], ["Ga", 0.492, 0.5039, 0.6163], ["Ga", 0.6587, 0.8329, 0.6151], ["Ga", 0.497, 0.9995, 0.6139], ["Ga", 0.6574, 0.331, 0.6114], ["Ga", 0.831, 0.6657, 0.6161], ["Ga", 0.8263, 0.1658, 0.6149], ["N", 0.165, 0.6709, 0.6], ["N", 0.3301, 0.0016, 0.601], ["N", 0.1597, 0.1653, 0.6024], ["N", 0.3255, 0.4992, 0.6017], ["N", 0.4951, 0.8328, 0.6005], ["N", 0.4901, 0.3356, 0.6011], ["N", 0.6637, 0.6666, 0.6022], ["N", 0.827, 0.9992, 0.6013], ["N", 0.6608, 0.1649, 0.5997], ["N", 0.8296, 0.5006, 0.6008], ["N", 0.9945, 0.8341, 0.6012], ["N", 0.9957, 0.3361, 0.6022], ["Ga", 0.167, 0.6672, 0.5577], ["Ga", 0.3333, 0.0007, 0.5582], ["Ga", 0.1654, 0.1668, 0.5593], ["Ga", 0.3318, 0.4991, 0.559], ["Ga", 0.4995, 0.8331, 0.5581], ["Ga", 0.4976, 0.3339, 0.5583], ["Ga", 0.6663, 0.6663, 0.5589], ["Ga", 0.8326, 0.9998, 0.5586], ["Ga", 0.6663, 0.1659, 0.5576], ["Ga", 0.8336, 0.5009, 0.5581], ["Ga", 0.9988, 0.8337, 0.5584], ["Ga", 0.0002, 0.3337, 0.5591], ["N", 0.0, 0.5, 0.5443], ["N", 0.1667, 0.8333, 0.5443], ["N", 0.0, 0.0, 0.5443], ["N", 0.1667, 0.3333, 0.5443], ["N", 0.3333, 0.6667, 0.5443], ["N", 0.3333, 0.1667, 0.5443], ["N", 0.5, 0.5, 0.5443], ["N", 0.6667, 0.8333, 0.5443], ["N", 0.5, 0.0, 0.5443], ["N", 0.6667, 0.3333, 0.5443], ["N", 0.8333, 0.6667, 0.5443], ["N", 0.8333, 0.1667, 0.5443], ["Ga", 0.0, 0.5, 0.5013], ["Ga", 0.1667, 0.8333, 0.5013], ["Ga", 0.0, 0.0, 0.5013], ["Ga", 0.1667, 0.3333, 0.5013], ["Ga", 0.3333, 0.6667, 0.5013], ["Ga", 0.3333, 0.1667, 0.5013], ["Ga", 0.5, 0.5, 0.5013], ["Ga", 0.6667, 0.8333, 0.5013], ["Ga", 0.5, 0.0, 0.5013], ["Ga", 0.6667, 0.3333, 0.5013], ["Ga", 0.8333, 0.6667, 0.5013], ["Ga", 0.8333, 0.1667, 0.5013], ["N", 0.1667, 0.6667, 0.4873], ["N", 0.3333, 1.0, 0.4873], ["N", 0.1667, 0.1667, 0.4873], ["N", 0.3333, 0.5, 0.4873], ["N", 0.5, 0.8333, 0.4873], ["N", 0.5, 0.3333, 0.4873], ["N", 0.6667, 0.6667, 0.4873], ["N", 0.8333, 1.0, 0.4873], ["N", 0.6667, 0.1667, 0.4873], ["N", 0.8333, 0.5, 0.4873], ["N", 0.0, 0.8333, 0.4873], ["N", 1.0, 0.3333, 0.4873], ["Ga", 0.1667, 0.6667, 0.4444], ["Ga", 0.3333, 1.0, 0.4444], ["Ga", 0.1667, 0.1667, 0.4444], ["Ga", 0.3333, 0.5, 0.4444], ["Ga", 0.5, 0.8333, 0.4444], ["Ga", 0.5, 0.3333, 0.4444], ["Ga", 0.6667, 0.6667, 0.4444], ["Ga", 0.8333, 1.0, 0.4444], ["Ga", 0.6667, 0.1667, 0.4444], ["Ga", 0.8333, 0.5, 0.4444], ["Ga", 0.0, 0.8333, 0.4444], ["Ga", 1.0, 0.3333, 0.4444], ["N", 0.0, 0.5, 0.4304], ["N", 0.1667, 0.8333, 0.4304], ["N", 0.0, 0.0, 0.4304], ["N", 0.1667, 0.3333, 0.4304], ["N", 0.3333, 0.6667, 0.4304], ["N", 0.3333, 0.1667, 0.4304], ["N", 0.5, 0.5, 0.4304], ["N", 0.6667, 0.8333, 0.4304], ["N", 0.5, 0.0, 0.4304], ["N", 0.6667, 0.3333, 0.4304], ["N", 0.8333, 0.6667, 0.4304], ["N", 0.8333, 0.1667, 0.4304], ["Ga", 0.0, 0.5, 0.3874], ["Ga", 0.1667, 0.8333, 0.3874], ["Ga", 0.0, 0.0, 0.3874], ["Ga", 0.1667, 0.3333, 0.3874], ["Ga", 0.3333, 0.6667, 0.3874], ["Ga", 0.3333, 0.1667, 0.3874], ["Ga", 0.5, 0.5, 0.3874], ["Ga", 0.6667, 0.8333, 0.3874], ["Ga", 0.5, 0.0, 0.3874], ["Ga", 0.6667, 0.3333, 0.3874], ["Ga", 0.8333, 0.6667, 0.3874], ["Ga", 0.8333, 0.1667, 0.3874], ["N", 0.1667, 0.6667, 0.3734], ["N", 0.3333, 1.0, 0.3734], ["N", 0.1667, 0.1667, 0.3734], ["N", 0.3333, 0.5, 0.3734], ["N", 0.5, 0.8333, 0.3734], ["N", 0.5, 0.3333, 0.3734], ["N", 0.6667, 0.6667, 0.3734], ["N", 0.8333, 1.0, 0.3734], ["N", 0.6667, 0.1667, 0.3734], ["N", 0.8333, 0.5, 0.3734], ["N", 0.0, 0.8333, 0.3734], ["N", 1.0, 0.3333, 0.3734], ["H", 0.3333, 1.0, 0.351], ["H", 0.1667, 0.1667, 0.351], ["H", 0.3333, 0.5, 0.351], ["H", 0.5, 0.8333, 0.351], ["H", 0.6667, 0.6667, 0.351], ["H", 0.6667, 0.1667, 0.351], ["H", 0.8333, 0.5, 0.351], ["H", 0.0, 0.8333, 0.351], ["H", 1.0, 0.3333, 0.351], ["Ga", 0.0056, 0.5019, 0.0087], ["Ga", 0.172, 0.8345, 0.0016], ["Ga", 0.0041, 0.9982, 0.9987], ["Ga", 0.1725, 0.3371, 1.0], ["Ga", 0.3422, 0.6693, 0.0016], ["Ga", 0.3304, 0.1622, 0.9993], ["Ga", 0.5078, 0.4969, 0.0003], ["Ga", 0.6704, 0.8296, 0.9974], ["Ga", 0.5076, 0.0004, 0.9981], ["Ga", 0.6749, 0.3315, 0.9992], ["Ga", 0.8447, 0.6717, 0.9996], ["Ga", 0.8369, 0.1623, 0.9982], ["N", 0.173, 0.6676, 0.0155], ["N", 0.3405, 0.0004, 0.0138], ["N", 0.1665, 0.1674, 0.014], ["N", 0.3413, 0.5003, 0.0144], ["N", 0.5092, 0.8362, 0.0142], ["N", 0.5048, 0.3283, 0.0134], ["N", 0.674, 0.666, 0.0134], ["N", 0.837, 0.9972, 0.0128], ["N", 0.6736, 0.1658, 0.0136], ["N", 0.8375, 0.5018, 0.0144], ["N", 0.0067, 0.8361, 0.015], ["N", 0.0017, 0.3317, 0.014], ["Ga", 0.1695, 0.669, 0.0583], ["Ga", 0.3355, 0.0011, 0.0564], ["Ga", 0.1664, 0.166, 0.0565], ["Ga", 0.3347, 0.4998, 0.0569], ["Ga", 0.5026, 0.8351, 0.0565], ["Ga", 0.5001, 0.3322, 0.0563], ["Ga", 0.6674, 0.6674, 0.0562], ["Ga", 0.8335, 0.9989, 0.0558], ["Ga", 0.6671, 0.1659, 0.0562], ["Ga", 0.8312, 0.5003, 0.0576], ["Ga", 0.0005, 0.8343, 0.0571], ["Ga", 0.9997, 0.3302, 0.0575], ["N", 0.0, 0.5, 0.071], ["N", 0.1667, 0.8333, 0.071], ["N", 0.0, 0.0, 0.071], ["N", 0.1667, 0.3333, 0.071], ["N", 0.3333, 0.6667, 0.071], ["N", 0.3333, 0.1667, 0.071], ["N", 0.5, 0.5, 0.071], ["N", 0.6667, 0.8333, 0.071], ["N", 0.5, 0.0, 0.071], ["N", 0.6667, 0.3333, 0.071], ["N", 0.8333, 0.6667, 0.071], ["N", 0.8333, 0.1667, 0.071], ["Ga", 0.0, 0.5, 0.1139], ["Ga", 0.1667, 0.8333, 0.1139], ["Ga", 0.0, 0.0, 0.1139], ["Ga", 0.1667, 0.3333, 0.1139], ["Ga", 0.3333, 0.6667, 0.1139], ["Ga", 0.3333, 0.1667, 0.1139], ["Ga", 0.5, 0.5, 0.1139], ["Ga", 0.6667, 0.8333, 0.1139], ["Ga", 0.5, 0.0, 0.1139], ["Ga", 0.6667, 0.3333, 0.1139], ["Ga", 0.8333, 0.6667, 0.1139], ["Ga", 0.8333, 0.1667, 0.1139], ["N", 0.1667, 0.6667, 0.1279], ["N", 0.3333, 1.0, 0.1279], ["N", 0.1667, 0.1667, 0.1279], ["N", 0.3333, 0.5, 0.1279], ["N", 0.5, 0.8333, 0.1279], ["N", 0.5, 0.3333, 0.1279], ["N", 0.6667, 0.6667, 0.1279], ["N", 0.8333, 1.0, 0.1279], ["N", 0.6667, 0.1667, 0.1279], ["N", 0.8333, 0.5, 0.1279], ["N", 0.0, 0.8333, 0.1279], ["N", 1.0, 0.3333, 0.1279], ["Ga", 0.1667, 0.6667, 0.1709], ["Ga", 0.3333, 1.0, 0.1709], ["Ga", 0.1667, 0.1667, 0.1709], ["Ga", 0.3333, 0.5, 0.1709], ["Ga", 0.5, 0.8333, 0.1709], ["Ga", 0.5, 0.3333, 0.1709], ["Ga", 0.6667, 0.6667, 0.1709], ["Ga", 0.8333, 1.0, 0.1709], ["Ga", 0.6667, 0.1667, 0.1709], ["Ga", 0.8333, 0.5, 0.1709], ["Ga", 0.0, 0.8333, 0.1709], ["Ga", 1.0, 0.3333, 0.1709], ["N", 0.0, 0.5, 0.1849], ["N", 0.1667, 0.8333, 0.1849], ["N", 0.0, 0.0, 0.1849], ["N", 0.1667, 0.3333, 0.1849], ["N", 0.3333, 0.6667, 0.1849], ["N", 0.3333, 0.1667, 0.1849], ["N", 0.5, 0.5, 0.1849], ["N", 0.6667, 0.8333, 0.1849], ["N", 0.5, 0.0, 0.1849], ["N", 0.6667, 0.3333, 0.1849], ["N", 0.8333, 0.6667, 0.1849], ["N", 0.8333, 0.1667, 0.1849], ["Ga", 0.0, 0.5, 0.2278], ["Ga", 0.1667, 0.8333, 0.2278], ["Ga", 0.0, 0.0, 0.2278], ["Ga", 0.1667, 0.3333, 0.2278], ["Ga", 0.3333, 0.6667, 0.2278], ["Ga", 0.3333, 0.1667, 0.2278], ["Ga", 0.5, 0.5, 0.2278], ["Ga", 0.6667, 0.8333, 0.2278], ["Ga", 0.5, 0.0, 0.2278], ["Ga", 0.6667, 0.3333, 0.2278], ["Ga", 0.8333, 0.6667, 0.2278], ["Ga", 0.8333, 0.1667, 0.2278], ["N", 0.1667, 0.6667, 0.2418], ["N", 0.3333, 1.0, 0.2418], ["N", 0.1667, 0.1667, 0.2418], ["N", 0.3333, 0.5, 0.2418], ["N", 0.5, 0.8333, 0.2418], ["N", 0.5, 0.3333, 0.2418], ["N", 0.6667, 0.6667, 0.2418], ["N", 0.8333, 1.0, 0.2418], ["N", 0.6667, 0.1667, 0.2418], ["N", 0.8333, 0.5, 0.2418], ["N", 0.0, 0.8333, 0.2418], ["N", 1.0, 0.3333, 0.2418], ["H", 0.3333, 1.0, 0.2642], ["H", 0.1667, 0.1667, 0.2642], ["H", 0.3333, 0.5, 0.2642], ["H", 0.5, 0.8333, 0.2642], ["H", 0.6667, 0.6667, 0.2642], ["H", 0.6667, 0.1667, 0.2642], ["H", 0.8333, 0.5, 0.2642], ["H", 0.0, 0.8333, 0.2642], ["H", 1.0, 0.3333, 0.2642], ["O", 0.6765, 0.8179, 0.957], ["Zr", 0.4416, 0.6544, 0.6836], ["Zr", 0.3347, 0.9933, 0.6772], ["O", 0.0736, 0.317, 0.8246], ["O", 0.7714, 0.9892, 0.779], ["Y", 0.0069, 0.1484, 0.7912], ["O", 0.4852, 0.9894, 0.6547], ["O", 0.6382, 0.321, 0.8519], ["O", 0.8892, 0.7886, 0.7686], ["O", 0.0153, 0.9871, 0.958], ["Zr", 0.0274, 0.6998, 0.6843], ["O", 0.6861, 0.0851, 0.8378], ["Y", 0.3262, 0.1795, 0.8074], ["O", 0.852, 0.3115, 0.7902], ["O", 0.9852, 0.5277, 0.9054], ["O", 0.6891, 0.1693, 0.7428], ["O", 0.2796, 0.186, 0.8524], ["O", 0.0147, 0.5596, 0.7197], ["Zr", 0.018, 0.4656, 0.814], ["O", 0.1208, 0.0282, 0.7877], ["O", 0.8778, 0.2589, 0.7052], ["O", 0.0356, 0.3008, 0.7527], ["O", 0.1299, 0.129, 0.7217], ["O", 0.0781, 0.8792, 0.849], ["O", 0.2018, 0.5764, 0.7854], ["Y", 0.0004, 0.1609, 0.6869], ["O", 0.3832, 0.9909, 0.8416], ["Y", 0.0867, 0.9294, 0.743], ["O", 0.3367, 0.3292, 0.9137], ["Zr", 0.7952, 0.8166, 0.6794], ["Y", 0.3558, 0.5216, 0.9356], ["Zr", 0.5726, 0.2692, 0.7404], ["Y", 0.5047, 0.3492, 0.6794], ["O", 0.1866, 0.6238, 0.842], ["O", 0.6438, 0.3223, 0.651], ["O", 0.8103, 0.9721, 0.8906], ["O", 0.0049, 0.5485, 0.6544], ["O", 0.511, 0.925, 0.8957], ["Y", 0.452, 0.3841, 0.8722], ["O", 0.3332, 0.1541, 0.6567], ["O", 0.1697, 0.8218, 0.9618], ["O", 0.8488, 0.6797, 0.6572], ["Zr", 0.2456, 0.0089, 0.874], ["O", 0.6102, 0.6711, 0.7703], ["Y", 0.6266, 0.8425, 0.7437], ["Zr", 0.8981, 0.3568, 0.7432], ["O", 0.4366, 0.1476, 0.8951], ["O", 0.5182, 0.489, 0.9598], ["O", 0.702, 0.3393, 0.9592], ["O", 0.8815, 0.7337, 0.9008], ["Zr", 0.5747, 0.1192, 0.8694], ["O", 0.9554, 0.9818, 0.6567], ["O", 0.5192, 0.2078, 0.7847], ["Y", 0.6991, 0.8029, 0.8093], ["Zr", 0.0388, 0.8426, 0.9336], ["Y", 0.3381, 0.8325, 0.9334], ["O", 0.3089, 0.1592, 0.9598], ["O", 0.7406, 0.1918, 0.8986], ["Zr", 0.127, 0.494, 0.8798], ["O", 0.5384, 0.6373, 0.9027], ["O", 0.3156, 0.487, 0.8632], ["O", 0.4841, 0.1302, 0.7047], ["Y", 0.6504, 0.0463, 0.6906], ["O", 0.806, 0.1645, 0.6549], ["O", 0.4804, 0.8364, 0.7082], ["O", 0.3447, 0.6776, 0.9624], ["O", 0.6369, 0.8161, 0.656], ["O", 0.7849, 0.7144, 0.8412], ["O", 0.0432, 0.3014, 0.9002], ["O", 0.7921, 0.968, 0.7066], ["O", 0.7368, 0.4407, 0.7618], ["Y", 0.8705, 0.3396, 0.9318], ["O", 0.5207, 0.9991, 0.9577], ["Y", 0.3233, 0.4893, 0.8153], ["O", 0.902, 0.5656, 0.8188], ["O", 0.8771, 0.6871, 0.9598], ["Y", 0.6743, 0.4214, 0.8086], ["Y", 0.8919, 0.171, 0.862], ["O", 0.3233, 0.67, 0.6548], ["Y", 0.4582, 0.725, 0.8737], ["O", 0.1754, 0.8108, 0.7765], ["Y", 0.6957, 0.6431, 0.9317], ["Y", 0.6907, 0.9885, 0.9294], ["Y", 0.4983, 0.2812, 0.9358], ["Y", 0.7408, 0.6186, 0.74], ["O", 0.6316, 0.6835, 0.7076], ["O", 0.4813, 0.5112, 0.6574], ["O", 0.4699, 0.8742, 0.7719], ["Y", 0.6499, 0.093, 0.7899], ["O", 0.2823, 0.6394, 0.9054], ["O", 0.4512, 0.351, 0.7276], ["O", 0.8512, 0.1625, 0.9576], ["O", 0.4832, 0.7306, 0.8253], ["O", 0.1605, 0.8431, 0.6543], ["Zr", 0.9078, 0.884, 0.869], ["Y", 0.8313, 0.3714, 0.6734], ["Y", 0.1282, 0.1855, 0.9309], ["O", 0.1696, 0.359, 0.9604], ["O", 0.9063, 0.0055, 0.8333], ["Y", 0.3257, 0.7995, 0.8102], ["O", 0.2029, 0.8509, 0.7107], ["O", 0.0806, 0.0102, 0.899], ["Y", 0.8328, 0.5277, 0.8738], ["O", 0.3142, 0.558, 0.719], ["O", 0.9352, 0.3994, 0.8556], ["O", 0.4841, 0.4229, 0.8216], ["O", 0.1425, 0.313, 0.658], ["O", 0.2566, 0.3087, 0.7844], ["Y", 0.0053, 0.7917, 0.8063], ["O", 0.9226, 0.7752, 0.7097], ["Y", 0.256, 0.7106, 0.7413], ["O", 0.7061, 0.4107, 0.7067], ["O", 0.1939, 0.8591, 0.9055], ["O", 0.6495, 0.4535, 0.9034], ["Y", 0.2543, 0.3492, 0.7389]]}, "definitions": "The barrier for holes is the channel's valence edge less the insulator's, and that for electrons is the insulator's conduction edge less the channel's. By our own rule, the glass's valence edge passes over one filled level for every 20 anions, which in oxides usually puts it 0.2 to 0.7 eV under the highest, and with nitrogen can put it further. Its conduction edge passes over up to as many empty levels that are spread over fewer than ten atoms.", "run_times": ["r²SCAN and HSE06 on the channel's crystal (4 atoms): 11 s on 16 vCPUs (Intel Xeon).", "melt, quench and vibrations of the glass with PET-MAD, 6 runs (98 atoms): 1,967 to 2,085 s each on 4 vCPUs (AMD EPYC).", "r²SCAN relaxation of the glass in the DFT code, 6 runs (98 atoms): 103 to 769 s each on 16 vCPUs (AMD EPYC, Intel Xeon).", "levels of the glass in the DFT code, once with HSE06 and twice with dielectric-dependent PBE0, 6 runs (98 atoms): 238 to 758 s each on 16 vCPUs (AMD EPYC, Intel Xeon).", "melt and quench of the insulator on the channel with PET-MAD, 10 runs (283 atoms): 1,321 to 1,735 s each on 16 vCPUs (AMD EPYC).", "r²SCAN relaxation of the stack in the DFT code, 10 runs (373 atoms): 359 to 1,157 s each on 16 vCPUs (AMD EPYC, Intel Xeon)."]}